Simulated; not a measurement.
{"formula": "KYW2O8", "space_group": "C2/c", "property": "relaxed structure and formation energy", "method": {"name": "r²SCAN", "program": "dft", "known_error": "On oxides and halides in our tests, it missed measured formation enthalpies by 0.07 eV per atom and volumes by 1% on average. Its competing phases and elements may have used any of our builds. Put on one zero, their energies agreed within 0.13 meV per atom in nine of ten, but about one magnetic run in fifty ended in another state."}, "notes": ["A learned potential took the relaxation's first steps, and DFT finished it. No distortion of lower symmetry was looked for, except any that an order of spins or orbitals brings, so the crystal may be unstable against one.", "The values with spin–orbit coupling rest on a further run, with no atom moved. All the others leave it out.", "The hull is built from a list of measured and predicted phases of these elements, in the same method. Most of those were relaxed by a learned potential and then loosely by DFT, which in a few left the potential's cell as it was.", "In our tests the cohesive energies of 22 transition metals missed by 0.4 eV per atom on average, and a compound carries its elements' errors in proportion.", "A label such as O1 counts that element's sites, in the structure's order.", "The formation energy is relative to bcc K, hcp Y (ferromagnetic in r²SCAN, unlike the real metal; the moments lower that metal by about 40 meV per Y atom), bcc W and O₂ molecules.", "In a wide-gap oxide of Ti, V, Nb, Ta, Mo or W, the gap in r²SCAN is typically 0 to 15% below the measured edge of absorption, by our tests."], "caution": "Some of these results are doubtful; see the notes after them.", "values": {"formation_energy_eV_per_atom": -2.78, "energy_above_hull_meV_per_atom": 0, "cohesive_energy_eV_per_atom": 6.42, "band_gap_eV": 4.11, "gap_is_direct": false, "least_direct_gap_eV": 4.13, "density_g_per_cm3": 6.56, "volume_Å3_per_atom": 13.16, "magnetic_order": "none", "formation_energy_with_spin_orbit_eV_per_atom": -2.77, "band_gap_with_spin_orbit_eV": 4.09, "least_direct_gap_with_spin_orbit_eV": 4.11, "dimensions_of_bonding": 3, "is_polar": false, "nearest_neighbours_Å": {"W–O": 1.78, "Y–O": 2.27, "K–O": 2.79}, "neighbours": {"K": "12 O at 2.79 to 3.38 Å [2 more O at 3.86 Å]", "Y": "8 O (6 at 2.27 to 2.33 and 2 at 2.70 Å)", "W": "6 O at 1.78 to 2.31 Å [WO₆ octahedron, uneven bonds, angles 72 to 104°]", "O1": "2 W at 1.96 and 2.10 Å, 1 Y at 2.28 Å and 1 K at 3.02 Å", "O2": "1 W at 1.78 Å, 1 Y at 2.27 Å and 2 K at 2.91 and 3.38 Å", "O3": "2 W at 1.78 and 2.31 Å (134° apart) and 2 K at 2.79 and 2.81 Å", "O4": "1 W at 1.82 Å, 2 Y at 2.33 and 2.70 Å and 1 K at 3.13 Å"}, "shortest_distances_of_other_pairs_Å": {"W–W": 3.28, "Y–W": 3.56, "K–W": 3.66, "K–Y": 3.79}, "lowest_mixture_of_other_formulas": [{"formula": "K2W2O7", "space_group": "P2_1/c", "share_of_atoms": 0.458, "formation_energy_eV_per_atom": -2.396, "structure_is_from": "the Materials Project"}, {"formula": "Y2W3O12", "space_group": "C2/c", "share_of_atoms": 0.354, "formation_energy_eV_per_atom": -2.866, "structure_is_by_analogy": true}, {"formula": "Y2WO6", "space_group": "P2/c", "share_of_atoms": 0.188, "formation_energy_eV_per_atom": -3.321, "structure_is_from": "the Materials Project"}], "energy_above_that_mixture_meV_per_atom": -44}, "measured": ["Measured: band gap 4.3 eV (single crystal).", "Measured: density 6.565 g/cm³ (single crystal).", "Measured: density 6.5 g/cm³ (single crystal).", "Measured: volume 13.10 Å³/atom (diffraction)."], "structure": {"cell": {"a": 10.662, "b": 10.365, "c": 7.551, "beta": 130.82}, "sites": [["K", "4e", 0, 0.2009, 0.25], ["Y", "4e", 0, 0.7722, 0.25], ["W", "8f", 0.1966, 0.5007, 0.736], ["O", "8f", 0.0236, 0.3919, 0.9707], ["O", "8f", 0.126, 0.0812, 0.6881], ["O", "8f", 0.1912, 0.4245, 0.4435], ["O", "8f", 0.2253, 0.1573, 0.126]], "relaxed_in": "r²SCAN", "before_relaxation": {"source": "a calculated one from the Materials Project", "space_group": "C2/c", "cell": {"a": 10.91, "b": 10.593, "c": 7.491, "beta": 130.28}, "sites": [["K", "4e", 0, 0.2056, 0.25], ["Y", "4e", 0, 0.7769, 0.25], ["W", "8f", 0.194, 0.4979, 0.7237], ["O", "8f", 0.0174, 0.3883, 0.9679], ["O", "8f", 0.1278, 0.0863, 0.6878], ["O", "8f", 0.1877, 0.4325, 0.4466], ["O", "8f", 0.214, 0.1541, 0.1238]]}}, "notes_on_the_results": {"notes": ["Through its 8 O, Y shares edges with 2 Y and 2 W, and corners with 6 W. Through its 6 O, W shares edges with 1 Y and 1 W, and corners with 3 Y and 2 W (W–O–W 134°). That count leaves out K.", "Learned potentials relaxed some other structures of this formula and put them higher, and DFT didn't calculate them, so one may still be lower. The nearest is in space group C2/m, and is estimated to lie about 20 meV per atom higher.", "The relaxed crystal is itself among the listed phases, one from the Materials Project, and the Materials Project or the COD lists a sample in its space group.", "No moments survive from a start with parallel spins.", "The band gap is indirect, from the zone-boundary point k = (0, 1, 0) to a point near k = (0, 0.56, 0). At their nearest, the two edges' k-points lie 0.27 Å⁻¹ apart. The least direct gap lies at a point near k = (0, 0.56, 0). Here k is in the reciprocal axes of the conventional cell."]}, "run_times": {"relaxation_and_ground_state": ["The learned potential PET-MAD, first guess at the structure, which DFT may not use (24 atoms): 17 s on 4 vCPUs (AMD EPYC).", "r²SCAN single point, 2 runs (24 atoms, 3×3×3 k-mesh): 11 s and 17 s (spin-polarised) on 4 vCPUs (AMD EPYC).", "r²SCAN single point (24 atoms, 5×5×5 k-mesh): 10 s on 16 vCPUs (AMD EPYC).", "r²SCAN relaxation (24 atoms, 3×3×3 k-mesh, 7 steps): 10 s on 16 vCPUs (AMD EPYC).", "r²SCAN single point with band energies (24 atoms, 3×3×3 k-mesh, bands at 77 k-points): 21 s on 16 vCPUs (AMD EPYC).", "r²SCAN single point with band energies (24 atoms, 3×3×3 k-mesh, bands at 16 k-points): 20 s on 4 vCPUs (AMD EPYC).", "r²SCAN+SOC single point with band energies (24 atoms, 3×3×3 k-mesh, bands at 12 k-points): 16 s on 16 vCPUs (AMD EPYC).", "Together these used 20 vCPU-minutes."]}}